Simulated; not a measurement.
{"formula": "Na2Se2", "space_group": "P6_3/mmc", "property": "band gap", "method": {"name": "HSE06, without phonons or spin–orbit coupling, but for the values that name the coupling", "program": "dft", "known_error": "In our tests on 150 semiconductors to which it gave 1 to 4 eV, HSE06 missed the measured gap by 0.3 eV on average, and was up to about 1 eV too narrow in ionic ones."}, "notes": ["The change that spin–orbit coupling makes to the gap is from HSE06 made self-consistent with it.", "In our tests on 16 gaps under 4 eV, HSE06 with the coupling was 0.2 eV narrower than measured on average, and it can be 1 eV narrower in an ionic crystal."], "caution": "The crystal's structure or ground state is in some doubt; see the notes after the results.", "values": {"band_gap_eV": 1.42, "gap_type": "direct", "valence_top_at": "Γ", "conduction_bottom_at": "Γ", "least_direct_gap_eV": 1.42, "band_gap_with_spin_orbit_eV": 1.27, "least_direct_gap_with_spin_orbit_eV": 1.27}, "structure": {"cell": {"a": 4.626, "c": 10.668}, "sites": [["Na", "2a", 0, 0, 0], ["Na", "2c", "1/3", "2/3", 0.25], ["Se", "4f", "1/3", "2/3", 0.6354]], "relaxed_in": "r²SCAN+rVV10", "starting_structure": "a calculated one from the Materials Project"}, "ground_state": {"method": "r²SCAN+rVV10", "program": "dft", "energy_above_hull_meV_per_atom": 0, "band_gap_eV": 0.82, "magnetic_order": "none"}, "notes_on_the_results": {"notes": ["The remaining notes are on the crystal's structure and ground state.", "Only estimates put some other structures of this formula higher, so one may still be lower. They rest partly on a stored DFT result in the DFT code's r²SCAN, shifted by a fit to the scale of the DFT code's r²SCAN+rVV10, and partly on a structure that a learned potential relaxed, and DFT didn't."]}, "run_times": {"this_property": ["HSE06 single point with band energies (8 atoms, 108 k-points, bands at 1 k-point): 21 s on 16 vCPUs (AMD EPYC).", "r²SCAN+SOC single point with band energies (8 atoms, 81 k-points, with a search for the band edges over many further k-points): 6 s on 16 vCPUs (AMD EPYC).", "HSE06+SOC single point (8 atoms, 108 k-points): 58 s on 16 vCPUs (AMD EPYC).", "r²SCAN single point, 2 runs (8 atoms): 5 s (75 k-points) and 6 s (256 k-points) on 4 vCPUs (AMD EPYC).", "r²SCAN single point with band energies, 2 runs (8 atoms, 147 k-points): 6 s (bands at 3 k-points) and 8 s (bands at 71 k-points) on 4 vCPUs (AMD EPYC).", "Together these used 24 vCPU-minutes."]}}